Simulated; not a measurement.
{"formula": "LiV3Co4Sb4", "space_group": "I-42m", "property": "Mössbauer parameters", "of": {"nucleus": "121Sb"}, "method": {"name": "r²SCAN", "program": "dft", "known_error": "In our tests its isomer shifts missed 16 measured ones by 0.5 mm/s on average, and its quadrupole couplings missed 83 measured ones of various elements, three of them Sb's, by 10% in the median."}, "notes": ["The parameters are for atoms at rest. Velocities are for the γ ray of 37.13 keV. The coupling is eQVzz, for the ground level's tabulated quadrupole moment Q of −543 mb (Stone, IAEA, INDC(NDS)-0833, 2021). A site's number counts its element's sites in the structure's order.", "The isomer shift is against InSb, from the density at the nucleus by a straight line that is fitted to the measured shifts of 16 sites. In our tests that line put InSb itself at +0.47 mm/s, and not at zero. How well it ranks similar crystals hasn't been tested.", "Spin–orbit coupling is left out, which can move the gradients at and beside Sb. In our tests it moved some heavy elements' by next to nothing, and Bi's in Bi₂Se₃ by over half."], "caution": "The crystal's structure or ground state is in some doubt; see the notes after the results.", "values": {"sites": {"Sb1": {"isomer_shift_mm_per_s": 2.68, "quadrupole_coupling_mm_per_s": -1.28, "Vzz_1e21_V_per_m2": 2.93, "asymmetry": 0.39, "Vzz_axis": "at right angles to c"}, "Sb2": {"isomer_shift_mm_per_s": 2.86, "quadrupole_coupling_mm_per_s": 0.84, "Vzz_1e21_V_per_m2": -1.92, "asymmetry": 0.54, "Vzz_axis": "at right angles to c"}}, "mean_isomer_shift_mm_per_s": 2.77}, "structure": {"cell": {"a": 5.76, "c": 11.497}, "sites": [["Li", "2a", 0, 0, 0], ["V", "2b", 0, 0, 0.5], ["V", "4d", 0, 0.5, 0.25], ["Co", "8i", 0.2326, 0.2326, 0.369], ["Sb", "4c", 0, 0.5, 0], ["Sb", "4e", 0, 0, 0.2373]], "relaxed_in": "r²SCAN", "starting_structure": "a calculated one from the Open Quantum Materials Database"}, "ground_state": {"method": "r²SCAN", "program": "dft", "energy_above_hull_meV_per_atom": 0, "magnetic_order": "none"}, "notes_on_the_results": {"notes": ["By Löwdin's projections, Sb1's valence shell holds 1.57 s and 3.86 p electrons, of which the p orbital along the axis of Vzz holds 1.30 electrons, and the two across it 1.28 each on average; Sb2's valence shell holds 1.55 s and 3.79 p electrons, of which the p orbital along the axis of Vzz holds 1.28 electrons, and the two across it 1.26 each on average. These counts move charge from anions to cations, so they compare only between sites with like neighbours, and to about 0.03 electron. In our tests an imbalance of under 0.2 electron followed the gradient poorly. In a few test crystals an s electron was worth about −19 mm/s of shift, and a p electron +1.", "The remaining notes are on the crystal's structure and ground state.", "Without spin–orbit coupling, a narrow gap in r²SCAN of a compound of Sb, Te, Hg or Tl can be too wide as well as too narrow."]}, "run_times": {"this_property": ["r²SCAN single point with electric field gradients (12 atoms, 200 k-points): 39 s on 4 vCPUs (Intel Xeon).", "r²SCAN single point (12 atoms, 200 k-points): 21 s on 4 vCPUs (AMD EPYC).", "Together these used 4.0 vCPU-minutes."]}}